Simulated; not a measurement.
{"formula": "Co3Ga2Ge", "space_group": "Cmmm", "property": "Raman spectrum", "method": {"name": "harmonic modes at Γ, from force constants by displacements in r²SCAN", "program": "The DFT code, with our own scripts for the modes and their symmetries", "known_error": "In our tests on 8 metals, half of 23 measured Raman lines were met within 2.1%, but three were 13 to 15% off."}, "notes": ["The lines' areas aren't calculated.", "Scattering by magnons is left out.", "The k-points can move a metal's low modes far: in our tests a denser mesh raised one by half in one metal, and made a large imaginary one real in another.", "The remaining notes are on the crystal's structure and ground state.", "r²SCAN puts the magnetic metals Cr, Fe and Co too low in energy beside many of their compounds, so one that has been made can seem unstable, most of all where that element is among its competing phases.", "r²SCAN can give a metal moments that are too large, or that the real one lacks, and can choose the wrong order."], "caution": "Some of these results are doubtful; see the notes after them.", "structure": {"cell": {"a": 4.045, "b": 12.151, "c": 2.857}, "sites": [["Co", "2a", 0, 0, 0], ["Co", "4i", 0, 0.3396, 0], ["Ga", "4j", 0, 0.1706, 0.5], ["Ge", "2c", 0.5, 0, 0.5]], "relaxed_in": "r²SCAN", "starting_structure": "a calculated one from the Alexandria database"}, "values": {"lines_allowed_by_symmetry": 6, "strongest_line_cm-1": null, "strongest_line_percent_of_area": null, "strongest_line_efficiency_1e-9_per_cm_per_sr": null, "total_efficiency_1e-9_per_cm_per_sr": null, "lines": [{"frequency_cm-1": 108, "symmetry": "B1g", "kinetic_energy_and_motion": "Co 54%, Ga 46%"}, {"frequency_cm-1": 139, "symmetry": "B3g", "kinetic_energy_and_motion": "Ga 66%, Co 34%"}, {"frequency_cm-1": 171, "symmetry": "Ag", "kinetic_energy_and_motion": "Co 58%, Ga 42%"}, {"frequency_cm-1": 182, "symmetry": "B3g", "kinetic_energy_and_motion": "Co 66%, Ga 34%"}, {"frequency_cm-1": 232, "symmetry": "Ag", "kinetic_energy_and_motion": "Ga 58%, Co 42%"}, {"frequency_cm-1": 266, "symmetry": "B1g", "kinetic_energy_and_motion": "Ga 54%, Co 46%"}], "optical_modes_by_where_symmetry_allows_them": {"Raman": "2Ag + 2B1g + 2B3g", "infrared": "3B1u + 3B2u + 3B3u"}}, "ground_state": {"method": "r²SCAN", "program": "dft", "energy_above_hull_meV_per_atom": 56, "magnetic_order": "ferromagnetic"}, "notes_on_the_results": {"notes": ["In r²SCAN the crystal has no gap, so any laser would be in resonance.", "A separate calculation of its harmonic spectrum, by frozen waves, found no imaginary mode at its own wavevectors."]}, "run_times": {"this_property": ["r²SCAN finite-difference Γ-point phonons with their ground state (6 atoms, 1,188 k-points, spin-polarised): 5.1 min on 16 vCPUs (AMD EPYC)."]}}